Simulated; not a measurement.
{"formula": "LaIr2B2", "space_group": "Fddd", "property": "Raman spectrum", "method": {"name": "harmonic modes at Γ, from force constants by perturbation theory in r²SCAN", "program": "The DFT code, with our own scripts for the modes and their symmetries", "known_error": "In our tests on 8 metals, half of 23 measured Raman lines were met within 2.1%, but three were 13 to 15% off."}, "notes": ["Only a few kinds of bond are examined in naming a mode's motion, so it may also stretch others.", "The lines' areas aren't calculated.", "The k-points can move a metal's low modes far: in our tests a denser mesh raised one by half in one metal, and made a large imaginary one real in another.", "The values leave out spin–orbit coupling."], "caution": "Some of these results are doubtful; see the notes after them.", "structure": {"origin_choice": 2, "cell": {"a": 6.117, "b": 9.429, "c": 10.633}, "sites": [["La", "8a", 0.125, 0.125, 0.125], ["Ir", "16g", 0.125, 0.125, 0.4944], ["B", "16f", 0.125, 0.4481, 0.125]], "relaxed_in": "r²SCAN", "starting_structure": "a calculated one from the Open Quantum Materials Database"}, "values": {"lines_allowed_by_symmetry": 15, "strongest_line_cm-1": null, "strongest_line_percent_of_area": null, "strongest_line_efficiency_1e-9_per_cm_per_sr": null, "total_efficiency_1e-9_per_cm_per_sr": null, "lines": [{"frequency_cm-1": 103, "symmetry": "B1g", "kinetic_energy_and_motion": "La 93%"}, {"frequency_cm-1": 109, "symmetry": "B3g", "kinetic_energy_and_motion": "La 69%, Ir 29%"}, {"frequency_cm-1": 119, "symmetry": "B3g", "kinetic_energy_and_motion": "Ir 76%, La 23%"}, {"frequency_cm-1": 125, "symmetry": "B1g", "kinetic_energy_and_motion": "Ir 94%"}, {"frequency_cm-1": 125, "symmetry": "B2g", "kinetic_energy_and_motion": "La 88%"}, {"frequency_cm-1": 148, "symmetry": "B2g", "kinetic_energy_and_motion": "Ir 88%"}, {"frequency_cm-1": 178, "symmetry": "Ag", "kinetic_energy_and_motion": "Ir 99%"}, {"frequency_cm-1": 180, "symmetry": "B3g", "kinetic_energy_and_motion": "Ir 91%"}, {"frequency_cm-1": 203, "symmetry": "B2g", "kinetic_energy_and_motion": "Ir 99%"}, {"frequency_cm-1": 325, "symmetry": "B3g", "kinetic_energy_and_motion": "B 98%"}, {"frequency_cm-1": 344, "symmetry": "B1g", "kinetic_energy_and_motion": "B 99%"}, {"frequency_cm-1": 478, "symmetry": "B2g", "kinetic_energy_and_motion": "B 99%; stretches Ir–B"}, {"frequency_cm-1": 539, "symmetry": "Ag", "kinetic_energy_and_motion": "B 99%; stretches Ir–B"}, {"frequency_cm-1": 690, "symmetry": "B3g", "kinetic_energy_and_motion": "B 98%; stretches Ir–B"}, {"frequency_cm-1": 783, "symmetry": "B1g", "kinetic_energy_and_motion": "B 100%; stretches Ir–B"}], "optical_modes_by_where_symmetry_allows_them": {"Raman": "2Ag + 4B1g + 4B2g + 5B3g", "infrared": "3B1u + 3B2u + 4B3u", "neither Raman nor infrared": "2Au"}}, "ground_state": {"method": "r²SCAN", "program": "dft", "energy_above_hull_meV_per_atom": 0, "magnetic_order": "none"}, "notes_on_the_results": {"notes": ["In r²SCAN the crystal has no gap, so any laser would be in resonance.", "A separate calculation of its harmonic spectrum, by frozen waves, found no imaginary mode at its own wavevectors."]}, "run_times": {"this_property": ["r²SCAN DFPT Γ-point phonons with their ground state (10 atoms, 576 k-points): 10 min on 16 vCPUs (AMD EPYC)."]}}